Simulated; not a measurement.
{"formula": "Pt2Cu", "space_group": "Pnma", "property": "relaxed structure and formation energy", "method": {"name": "r²SCAN", "program": "dft", "known_error": "On alloys and other crystals with few anions or none in our tests, it missed measured formation enthalpies by 0.05 eV per atom and volumes by 1.5% on average. Its competing phases and elements may have used any of our builds. Put on one zero, their energies agreed within 0.13 meV per atom in nine of ten, but about one magnetic run in fifty ended in another state."}, "notes": ["A learned potential took the relaxation's first steps, and DFT finished it. No distortion of lower symmetry was looked for, except any that an order of spins or orbitals brings, so the crystal may be unstable against one.", "The values with spin–orbit coupling rest on a further run, with no atom moved. All the others leave it out.", "The hull is built from a list of measured and predicted phases of these elements, in the same method. Most of those were relaxed by a learned potential and then loosely by DFT, which in a few left the potential's cell as it was.", "In our tests the cohesive energies of 22 transition metals missed by 0.4 eV per atom on average, and a compound carries its elements' errors in proportion.", "The states at the Fermi level are averaged over about 0.1 eV.", "A label such as Pt1 counts that element's sites, in the structure's order.", "The formation energy is relative to fcc Pt and fcc Cu.", "Our list of phases has no other structure of this formula, so none was compared."], "structure": {"cell": {"a": 7.664, "b": 2.731, "c": 8.148}, "sites": [["Pt", "4c", 0.1206, 0.25, 0.2402], ["Pt", "4c", 0.1294, 0.25, 0.5809], ["Cu", "4c", 0.1249, 0.25, 0.9168]], "relaxed_in": "r²SCAN", "before_relaxation": {"source": "a calculated one from the Alexandria database", "space_group": "Pnma", "cell": {"a": 7.778, "b": 2.75, "c": 8.21}, "sites": [["Pt", "4c", 0.1217, 0.25, 0.2409], ["Pt", "4c", 0.1288, 0.25, 0.5813], ["Cu", "4c", 0.1245, 0.25, 0.9166]]}}, "values": {"formation_energy_eV_per_atom": -0.128, "energy_above_hull_meV_per_atom": 27, "cohesive_energy_eV_per_atom": 5.21, "band_gap_eV": 0.0, "states_at_fermi_level_per_eV_per_atom": 0.75, "unenhanced_sommerfeld_coefficient_mJ_per_K2_per_mol_of_atoms": 1.78, "density_g_per_cm3": 17.67, "volume_Å3_per_atom": 14.21, "magnetic_order": "none", "formation_energy_with_spin_orbit_eV_per_atom": -0.119, "band_gap_with_spin_orbit_eV": 0.0, "states_at_fermi_level_with_spin_orbit_per_eV_per_atom": 0.82, "dimensions_of_bonding": 3, "is_polar": false, "nearest_neighbours_Å": {"Pt–Cu": 2.64}, "neighbours": {"Pt1": "5 Cu (1 at 2.64, 2 at 2.65 and 2 at 2.78 Å) and 7 Pt at 2.69 to 2.78 Å [cuboctahedron]", "Pt2": "3 Cu (2 at 2.68 and 1 at 2.74 Å) and 9 Pt at 2.69 to 2.78 Å [cuboctahedron]", "Cu": "8 Pt at 2.64 to 2.78 Å and 4 Cu (2 at 2.71 and 2 at 2.73 Å) [cuboctahedron]"}, "lowest_mixture_of_other_formulas": [{"formula": "Pt3Cu", "space_group": "Cmmm", "share_of_atoms": 0.667, "formation_energy_eV_per_atom": -0.141, "structure_is_from": "Alexandria"}, {"formula": "PtCu", "space_group": "R-3m", "share_of_atoms": 0.333, "formation_energy_eV_per_atom": -0.184, "structure_is_from": "the Materials Project"}], "energy_above_that_mixture_meV_per_atom": 27}, "notes_on_the_results": {"notes": ["The relaxed crystal is itself among the listed phases, one from Alexandria.", "No lower state came from starting with parallel or opposed spins."]}, "run_times": {"relaxation_and_ground_state": ["The learned potential PET-MAD, first guess at the structure, which DFT may not use (12 atoms): 12 s on 4 vCPUs (Intel Xeon).", "r²SCAN single point, 10 runs (12 atoms): from 15 s (48 k-points, spin-polarised) to 46 s (216 k-points, spin-polarised, light settings) on 4 vCPUs, summing to 4.3 min.", "r²SCAN single point, 2 runs (12 atoms, 216 k-points, spin-polarised, light settings): 6 to 7 s each on 16 vCPUs (AMD EPYC).", "r²SCAN relaxation (12 atoms, 224 k-points, 5 steps): 7 s on 16 vCPUs (AMD EPYC).", "r²SCAN single point with band energies (12 atoms, 264 k-points, bands at 254 k-points): 40 s on 4 vCPUs (AMD EPYC).", "r²SCAN single point with density of states (12 atoms, 108 k-points, 864-point k-mesh for the density of states): 11 s on 16 vCPUs (AMD EPYC).", "r²SCAN+SOC single point with density of states (12 atoms, 108 k-points, 864-point k-mesh for the density of states): 49 s on 16 vCPUs (Intel Xeon).", "Together these used 42 vCPU-minutes."]}}